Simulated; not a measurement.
{"material": "amorphous SiO₂/largely crystalline HfO₂ with an oxide layer of 75% Tc and 25% Zr", "family": "dipole layers between amorphous silica and largely crystalline hafnia", "design": {"dopant": "Tc", "codopant": "Zr", "share": 25}, "added_cations_1e14_per_cm2": {"Tc": 5.44, "Zr": 1.81}, "method": "Learned potentials made this structure. NEP89 quenched the two films, and PET-MAD relaxed them, and then, with every mass set to 25 u, melted the middle of the stack at 5000 K, held it at 3200 K for 4.5 ps, cooled it to 1400 K in 9 ps and then to 100 K, and relaxed it. r²SCAN at 500 eV (PAW, Γ point, dipole correction) then relaxed it for up to 12 steps, towards 0.12 eV/Å. Atoms tagged 0 stayed where the potentials put them, and those tagged 2 moved as one body. The undoped stacks' and crystalline oxides' values were calculated beforehand in the DFT code, with the same PAW files. A threshold shift is the vacuum step of a blank, which is the same stack with a layer of HfO₂, less this stack's. In trials with Tc alone, no chain of bonds joined the silica to the hafnia in 8 of 11 cells. The shift of such a cell is that of two separate faces with the oxide between them, and not of a bonded gate stack.", "check_against_measurements": "This method missed its check: for six elements, differences between mean shifts were 0.32 V off, where 0.25 was allowed and predicting no change gives 0.44. That supports a large change's direction, and not its size. The other quantities are unchecked. No measured shift was compared for Tc. No measured shift was compared for Zr.", "limits": "There is no silicon channel, gate metal or fixed charge, and the layer was put at the interface by hand. The potentials have no explicit long-range electrostatics. PET-MAD's energies favour large dipoles more than r²SCAN's do, so it probably exaggerates differences between layers. The slab's free faces can set its gap. The melt's height is fixed by an assumed volume for each oxide, which the added thickness mostly repeats.", "note": "This is one small glass. Its step scatters from glass to glass by 0.6 to 1.2 V, depending on the layer, so only the mean of many is a prediction. A state's shares are as the DFT code divides it among the atoms, and another division would give other shares.", "zero_of_the_shifts": "The blank only adds HfO₂ to HfO₂, which should shift nothing, yet its vacuum step lies 0.26 ± 0.05 V from that of the stack with no layer, for an unknown cause. So the zero of these shifts is unsure by about that much, and those from the blank were mostly more negative than the measured ones. This layer's mean shift is negative from the blank and positive from the stack with no layer, so the calculation doesn't show which way it moves a threshold.", "r2SCAN": {"vacuum_step_hafnia_less_silica_eV": -1.282, "slab_gap_eV": 0.998, "highest_filled_state_shares": {"Si": 0.0, "O": 0.95, "Hf": 0.05, "Tc": 0.0, "Zr": 0.0}, "lowest_empty_state_shares": {"Si": 0.0, "O": 0.46, "Hf": 0.04, "Tc": 0.5, "Zr": 0.0}, "threshold_shift_V": 0.321, "largest_force_left_eV_per_angstrom": 0.043, "dopants": {"Tc": {"effective_coordination_number": 4.02, "oxygen_bond_angstrom": 1.727, "share_of_its_oxygens_on_Si": 0.0, "share_of_its_oxygens_on_Hf": 0.52}, "Zr": {"effective_coordination_number": 4.63, "oxygen_bond_angstrom": 2.042, "share_of_its_oxygens_on_Si": 0.3, "share_of_its_oxygens_on_Hf": 0.4}}, "Si_O_Si_bridges": 46, "oxygens_on_one_Si": 4, "O_O_bonds": 0}, "structure_from_the_learned_potentials": {"cell_angstrom": [10.5, 10.5, 31.0], "elements": "Si O Si O O Si Si O Si O O O O Si O Si O O O O Si O Si O O Si Si Si O O O O Si O O Si O O O Si O O O Si O Si O O O O O O O Si Si O O O O O O O Si Si Si O Si O O Si O O Hf Hf Hf Hf Hf O O O Hf Hf O Hf Hf O O O O O O Hf O O O O O O Hf Hf O Hf O O O O O O Hf O O O Hf O Hf O Hf Hf O O O O O Hf O Hf O O O O O Hf Hf O Hf Hf O O O O O O O O Tc Tc O O Tc O Zr O O O O O O Tc O O O O Tc O Tc O O Zr O O O O O O O O O", "tags": "111100101001000000000101111000010101001010100010101100110001111111110011222122222111221121121212111112121112121222121121221212121221122121112122111111111111111111111111111111111", "positions_angstrom": [[7.128, 4.775, 8.864], [4.609, 3.039, 11.677], [0.844, 1.072, 11.344], [1.492, 10.188, 11.989], [0.617, 8.298, 5.52], [5.634, 7.336, 8.201], [5.396, 4.399, 11.193], [6.863, 6.361, 8.651], [10.141, 6.365, 13.448], [8.092, 10.269, 7.597], [0.619, 5.64, 5.656], [4.807, 7.7, 9.544], [3.835, 1.949, 5.03], [0.667, 4.243, 6.486], [4.625, 6.351, 7.375], [8.202, 0.136, 6.002], [4.425, 3.103, 7.272], [7.179, 9.641, 5.19], [0.771, 4.534, 8.085], [8.822, 2.155, 8.231], [4.677, 1.736, 8.11], [5.806, 4.166, 9.619], [8.435, 2.931, 6.864], [2.335, 9.41, 9.657], [5.858, 8.957, 13.629], [3.761, 6.9, 10.524], [3.634, 1.886, 11.044], [1.352, 7.004, 6.116], [7.817, 1.752, 5.879], [5.42, 7.312, 5.029], [9.778, 3.491, 6.164], [10.224, 8.764, 9.94], [3.579, 0.453, 5.673], [6.754, 4.852, 11.994], [2.006, 3.444, 6.054], [2.818, 9.592, 11.219], [9.753, 10.49, 5.522], [1.272, 7.04, 7.75], [3.297, 8.081, 11.585], [5.799, 8.831, 5.595], [3.925, 0.3, 11.456], [2.869, 7.014, 5.568], [2.056, 2.174, 11.402], [7.788, 0.97, 8.645], [6.238, 1.427, 8.434], [0.658, 9.84, 6.018], [8.32, 4.608, 9.976], [2.009, 0.063, 5.463], [0.05, 6.195, 9.949], [0.725, 9.852, 7.627], [8.002, 0.687, 10.242], [7.385, 1.768, 12.767], [3.978, 0.544, 7.251], [3.627, 3.347, 5.876], [9.941, 7.427, 10.815], [0.519, 0.754, 9.78], [5.976, 8.555, 7.188], [4.214, 4.76, 5.277], [7.401, 4.099, 7.387], [0.16, 7.396, 12.277], [8.382, 6.982, 11.067], [3.826, 1.918, 9.453], [8.201, 5.376, 11.44], [1.21, 5.904, 8.897], [8.392, 0.881, 11.836], [4.459, 5.711, 11.36], [0.804, 9.766, 9.215], [9.307, 5.175, 12.632], [4.566, 9.791, 5.112], [4.319, 6.324, 5.772], [9.929, 1.474, 11.99], [2.608, 6.091, 9.699], [6.776, 4.401, 24.439], [9.363, 2.648, 25.538], [4.113, 9.65, 25.531], [10.469, 9.747, 21.751], [9.365, 9.648, 25.535], [8.216, 0.902, 25.964], [5.367, 6.149, 23.955], [2.645, 6.15, 24.15], [1.529, 4.401, 24.442], [2.136, 7.795, 20.69], [1.023, 1.001, 18.018], [2.108, 2.846, 18.293], [9.362, 6.147, 25.537], [5.407, 4.404, 25.914], [6.669, 7.041, 15.717], [4.158, 1.007, 21.702], [0.156, 7.903, 25.904], [3.667, 6.422, 20.127], [3.618, 3.798, 18.997], [1.529, 7.902, 24.434], [3.683, 9.328, 20.089], [8.215, 4.401, 25.966], [6.95, 2.052, 15.796], [0.156, 4.396, 25.912], [6.766, 2.594, 20.402], [7.768, 9.623, 15.632], [5.21, 2.685, 21.886], [9.748, 6.198, 18.909], [1.089, 8.054, 22.338], [6.778, 7.896, 24.436], [8.735, 0.715, 18.634], [2.642, 2.653, 24.154], [9.458, 1.118, 21.466], [1.435, 3.935, 22.239], [8.644, 6.404, 20.68], [0.118, 2.643, 23.956], [7.734, 4.502, 20.588], [7.897, 6.147, 24.144], [3.817, 7.934, 22.126], [5.364, 2.659, 23.955], [6.78, 0.901, 24.436], [2.642, 9.652, 24.143], [4.97, 9.685, 21.854], [5.405, 0.902, 25.903], [7.685, 0.714, 20.633], [4.484, 5.525, 18.542], [8.216, 7.894, 25.964], [6.638, 4.448, 22.334], [7.892, 2.653, 24.149], [2.966, 7.905, 25.961], [6.162, 5.817, 20.06], [4.113, 2.652, 25.54], [6.39, 7.803, 22.052], [1.527, 0.901, 24.436], [1.023, 9.408, 20.18], [2.966, 0.899, 25.962], [0.892, 5.782, 14.328], [0.115, 9.652, 23.95], [5.407, 7.901, 25.907], [7.323, 7.872, 20.191], [8.585, 7.906, 16.196], [2.965, 4.404, 25.971], [4.114, 6.152, 25.54], [4.911, 6.144, 21.83], [5.365, 9.647, 23.948], [3.27, 5.99, 17.039], [1.121, 4.052, 17.183], [8.958, 4.417, 18.999], [0.122, 6.146, 23.957], [10.092, 9.34, 16.938], [0.156, 0.896, 25.91], [7.889, 9.648, 24.154], [6.66, 3.77, 15.941], [3.314, 1.431, 15.103], [2.225, 0.155, 15.064], [5.348, 7.777, 18.402], [9.968, 0.492, 17.421], [0.975, 6.482, 19.73], [1.445, 5.751, 16.239], [8.113, 4.574, 15.66], [9.4, 3.617, 21.664], [4.884, 0.893, 14.552], [4.485, 8.774, 15.981], [4.297, 6.713, 14.21], [4.115, 4.294, 21.858], [0.377, 2.679, 21.721], [5.547, 4.164, 14.747], [0.893, 2.682, 20.031], [8.228, 10.017, 12.726], [8.257, 7.58, 18.302], [5.344, 7.84, 14.862], [10.351, 6.68, 16.96], [4.202, 9.142, 18.402], [6.637, 0.767, 22.332], [8.676, 9.24, 20.918], [7.01, 0.277, 14.152], [1.217, 1.09, 22.258], [2.692, 8.735, 17.768], [6.269, 9.747, 20.184], [9.202, 7.192, 14.485], [4.769, 0.127, 17.856], [3.275, 2.116, 16.745], [9.637, 1.456, 16.099], [2.741, 2.632, 14.089], [5.981, 4.364, 17.482]]}, "structure_after_r2SCAN": {"cell_angstrom": [10.5, 10.5, 31.0], "elements": "Si O Si O O Si Si O Si O O O O Si O Si O O O O Si O Si O O Si Si Si O O O O Si O O Si O O O Si O O O Si O Si O O O O O O O Si Si O O O O O O O Si Si Si O Si O O Si O O Hf Hf Hf Hf Hf O O O Hf Hf O Hf Hf O O O O O O Hf O O O O O O Hf Hf O Hf O O O O O O Hf O O O Hf O Hf O Hf Hf O O O O O Hf O Hf O O O O O Hf Hf O Hf Hf O O O O O O O O Tc Tc O O Tc O Zr O O O O O O Tc O O O O Tc O Tc O O Zr O O O O O O O O O", "tags": "111100101001000000000101111000010101001010100010101100110001111111110011222122222111221121121212111112121112121222121121221212121221122121112122111111111111111111111111111111111", "positions_angstrom": [[7.09, 4.767, 8.834], [4.567, 3.048, 11.653], [0.808, 1.079, 11.325], [1.462, 10.201, 11.979], [0.617, 8.298, 5.52], [5.634, 7.336, 8.201], [5.371, 4.387, 11.154], [6.863, 6.361, 8.651], [10.202, 6.17, 13.249], [8.092, 10.269, 7.597], [0.619, 5.64, 5.656], [4.782, 7.715, 9.526], [3.835, 1.949, 5.03], [0.667, 4.243, 6.486], [4.625, 6.351, 7.375], [8.202, 0.136, 6.002], [4.425, 3.103, 7.272], [7.179, 9.641, 5.19], [0.771, 4.534, 8.085], [8.822, 2.155, 8.231], [4.677, 1.736, 8.11], [5.771, 4.154, 9.582], [8.435, 2.931, 6.864], [2.284, 9.39, 9.665], [5.976, 8.513, 13.349], [3.738, 6.916, 10.508], [3.596, 1.89, 11.023], [1.352, 7.004, 6.116], [7.817, 1.752, 5.879], [5.42, 7.312, 5.029], [9.778, 3.491, 6.164], [10.164, 8.765, 9.923], [3.579, 0.453, 5.673], [6.745, 4.806, 11.954], [2.006, 3.444, 6.054], [2.784, 9.593, 11.21], [9.753, 10.49, 5.522], [1.272, 7.04, 7.75], [3.293, 8.092, 11.586], [5.799, 8.831, 5.595], [3.884, 0.305, 11.452], [2.869, 7.014, 5.568], [2.012, 2.184, 11.339], [7.788, 0.97, 8.645], [6.238, 1.427, 8.434], [0.658, 9.84, 6.018], [8.291, 4.558, 9.913], [2.009, 0.063, 5.463], [-0.05, 6.192, 9.844], [0.725, 9.852, 7.627], [8.001, 0.643, 10.225], [7.318, 1.529, 12.773], [3.978, 0.544, 7.251], [3.627, 3.347, 5.876], [9.89, 7.402, 10.754], [0.471, 0.744, 9.772], [5.976, 8.555, 7.188], [4.214, 4.76, 5.277], [7.401, 4.099, 7.387], [0.199, 7.294, 12.166], [8.349, 6.93, 11.074], [3.812, 1.903, 9.442], [8.189, 5.305, 11.366], [1.183, 5.906, 8.884], [8.399, 0.775, 11.81], [4.468, 5.718, 11.296], [0.76, 9.758, 9.21], [9.37, 4.998, 12.441], [4.566, 9.791, 5.112], [4.319, 6.324, 5.772], [9.894, 1.447, 11.998], [2.544, 6.113, 9.744], [6.555, 3.872, 24.042], [9.142, 2.119, 25.14], [3.892, 9.121, 25.133], [10.331, 9.241, 21.368], [9.145, 9.119, 25.138], [7.996, 0.372, 25.566], [5.146, 5.62, 23.557], [2.424, 5.621, 23.753], [1.308, 3.872, 24.044], [1.978, 7.275, 20.302], [0.944, 0.557, 17.656], [1.987, 2.423, 17.984], [9.142, 5.618, 25.14], [5.186, 3.875, 25.516], [6.661, 6.589, 15.456], [3.971, 0.478, 21.283], [-0.064, 7.374, 25.506], [3.527, 5.922, 19.738], [3.537, 3.318, 18.656], [1.309, 7.372, 24.036], [3.53, 8.796, 19.649], [7.994, 3.872, 25.568], [6.922, 1.593, 15.641], [-0.065, 3.867, 25.514], [6.585, 2.068, 20.001], [7.725, 9.25, 15.506], [5.01, 2.164, 21.482], [9.608, 5.668, 18.605], [0.908, 7.533, 21.932], [6.558, 7.367, 24.038], [8.652, 0.276, 18.286], [2.422, 2.124, 23.756], [9.27, 0.63, 21.128], [1.208, 3.403, 21.889], [8.495, 5.858, 20.352], [-0.103, 2.114, 23.558], [7.552, 3.969, 20.196], [7.676, 5.618, 23.746], [3.639, 7.428, 21.734], [5.143, 2.13, 23.557], [6.559, 0.372, 24.038], [2.421, 9.122, 23.745], [4.79, 9.16, 21.456], [5.185, 0.373, 25.505], [7.5, 0.205, 20.252], [4.403, 5.043, 18.189], [7.996, 7.365, 25.566], [6.426, 3.926, 21.928], [7.671, 2.124, 23.752], [2.745, 7.376, 25.563], [6.015, 5.341, 19.692], [3.892, 2.123, 25.143], [6.218, 7.294, 21.708], [1.306, 0.372, 24.039], [0.86, 8.877, 19.773], [2.745, 0.37, 25.564], [0.956, 5.543, 14.075], [-0.106, 9.123, 23.552], [5.186, 7.372, 25.509], [7.204, 7.359, 19.884], [8.533, 7.501, 15.993], [2.745, 3.875, 25.573], [3.894, 5.622, 25.142], [4.734, 5.612, 21.453], [5.144, 9.118, 23.55], [3.23, 5.567, 16.693], [1.044, 3.615, 16.842], [8.78, 3.9, 18.61], [-0.099, 5.617, 23.559], [10.086, 8.881, 16.668], [-0.064, 0.367, 25.512], [7.668, 9.119, 23.756], [6.675, 3.319, 15.667], [3.263, 0.876, 14.903], [2.204, -0.422, 14.884], [5.194, 7.27, 17.982], [9.893, 0.039, 17.084], [0.858, 5.902, 19.388], [1.384, 5.374, 15.987], [8.14, 4.102, 15.395], [9.199, 3.105, 21.219], [4.859, 0.384, 14.397], [4.468, 8.319, 15.624], [4.374, 6.25, 13.874], [3.914, 3.775, 21.468], [0.163, 2.145, 21.344], [5.589, 3.691, 14.449], [0.734, 2.173, 19.676], [8.327, 9.837, 12.605], [8.142, 7.098, 18.026], [5.383, 7.391, 14.542], [10.244, 6.233, 16.709], [4.063, 8.633, 17.964], [6.441, 0.254, 21.932], [8.53, 8.754, 20.564], [7.012, -0.097, 14.012], [1.036, 0.547, 21.864], [2.563, 8.268, 17.286], [6.121, 9.215, 19.8], [9.208, 6.918, 14.28], [4.682, -0.382, 17.473], [3.206, 1.618, 16.511], [9.57, 0.955, 15.728], [2.674, 2.054, 13.875], [5.963, 3.922, 17.183]]}, "run_times": ["melt and quench of 2 cells with the learned potential PET-MAD, 64 runs (177 atoms): 2,389 to 5,946 s each on 4 vCPUs (AMD EPYC, Intel Xeon).", "r²SCAN relaxation, 128 runs (177 atoms): 175 to 1,146 s each on 16 vCPUs (AMD EPYC, Intel Xeon).", "HSE06 single point, 2 runs (177 atoms): 829 to 1,433 s each on 16 vCPUs (AMD EPYC, Intel Xeon)."]}